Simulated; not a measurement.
{"formula": "SrBiFeO4", "space_group": "P2_1/m", "property": "Bader charges", "method": {"name": "r²SCAN+U (U = 2.5 eV on Fe), with Bader's analysis of the density", "program": "our DFT code", "known_error": "In our tests on over 100 crystals, our DFT code's and VASP's mean charges of an element differed by 0.01 e in the median, and by about 0.3 e at most, in perchlorates, where our DFT code's match a calculation with all the electrons."}, "notes": ["Sites are numbered by element in the order of the structure's list, and are given only where an element's atoms differ by 0.05 e or more.", "A Bader charge is not an oxidation state: in a salt it's usually smaller, and in an alloy it also counts how the atoms share the space.", "Our own script averages the atoms' charges, and gives any maximum of the density on a bond between two like atoms of a non-metal or metalloid to those atoms.", "The values leave out spin–orbit coupling.", "The remaining notes are on the crystal's structure and ground state.", "In our tests on oxides, the gap in r²SCAN with a U missed measured ones by 0.5 eV on average, and was about as often too wide as too narrow.", "With spin–orbit coupling a gap in r²SCAN+U is usually too narrow, so it needn't be nearer the real one than the gap without.", "r²SCAN+U can choose the wrong magnetic order, or give one to a crystal that really has none."], "structure": {"cell": {"a": 6.15, "b": 5.893, "c": 7.201, "beta": 114.79}, "sites": [["Sr", "2e", 0.2186, 0.25, 0.4676], ["Bi", "2e", 0.3284, 0.25, 0.0424], ["Fe", "2e", 0.784, 0.25, 0.7933], ["O", "2e", -0.016, 0.25, 0.6635], ["O", "2e", 0.0016, 0.25, 0.0739], ["O", "4f", 0.4361, 0.504, 0.2728]], "relaxed_in": "r²SCAN+U (U = 2.5 eV on Fe)", "starting_structure": "a calculated one from the Alexandria database"}, "values": {"mean_charges_e": {"Sr": 1.65, "Bi": 1.79, "Fe": 1.75, "O": -1.3}, "charges_of_unlike_sites_e": {"O1": -1.33, "O2": -1.27, "O3": -1.3}, "mean_basin_volumes_Å3": {"Sr": 18.2, "Bi": 23.0, "Fe": 9.4, "O": 16.9}}, "ground_state": {"method": "r²SCAN+U", "program": "our DFT code", "energy_above_hull_meV_per_atom": 107, "magnetic_order": "antiferromagnetic"}, "run_times": {"this_property": ["Our DFT code, r²SCAN+U single point with Bader charges (28 atoms, 80 k-points, spin-polarised): 44 s on 16 vCPUs (AMD EPYC)."]}}